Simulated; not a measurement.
{"subject": "A step of wet etching: the Si–Ge bond of Si(OSiH₃)(GeH₃)₂–GeH₃, attacked in water by HF, with 3 further water molecules", "context": "The cluster is a free molecule that stands for one site of SiGe under its native oxide, with no lattice to hold it. The etchant is met in dilute HF. Clusters and etchants are crossed systematically, so this needn't be a workable etch, and one step's rate isn't a film's etch rate.", "cluster_smiles": "[SiH3]O[Si:1]([GeH3])([GeH3])[GeH3:2]", "etchant_smiles": "[FH:3]", "numbered_atoms": "1 is the centre, 2 leaves it, and 3 or an atom like it attacks. Protons on N, O, S and halogens are free to move, so the names are of the starting forms.", "total_charge": 0, "method": {"search": "A learned potential (OrbMol-v2), with a correction for the solvent that we fitted to DFT, searched at random for the complexes, intermediates and saddles, with protons passing directly or by way of the other molecules. It kept only paths on which the named etchant breaks the named bond, though a water may bind the centre too, and which leave the cluster's other bonds whole. So an attack by another of the molecules, on another bond or on a capping group may be faster. Most of that search ran on a quicker network that we taught to copy the potential, which then refined the lowest. All structures are closed shells, so no path by way of radicals, or of the solid's own electrons and holes, was searched.", "structures_and_vibrations": "B3LYP-D4 in PySCF, in a C-PCM continuum of water with SMD's radii (but at least 2 Å for metals), then converged the lowest candidates, followed each saddle downhill to both its ends by relaxations in short steps, and gave the vibrations, by differences of its forces. Its basis is def2-SVP on H to F, and def2-TZVP on heavier atoms without the main groups' f functions, with diffuse functions on N, chalcogens and halogens. Every structure, vibration and energy here is from DFT or beyond. ", "energies": "Final energies are single points by PySCF, in the def2-TZVPD basis with density fitting, in SMD's continuum of water at 25 °C, with SMD18's radii for Br and I and at least 2 Å for each metal. Elements past Kr have def2's scalar-relativistic core potentials, and there is no other relativity, no spin–orbit coupling and no counterpoise correction. The second continuum is C-PCM, with 1.2 times the van der Waals radii (1.32 Å for H, and at least 2.4 Å for metals) and no surface tensions. The values in a vacuum are on the same structures. There most ions with two or more negative charges don't bind their last electrons, which only the basis holds in. CCSD(T) is a composite estimate of its basis limit in a vacuum, with ωB97M-V's solvation energy added: Hartree–Fock in quadruple zeta, MP2's correlation extrapolated from triple and quadruple zeta (both by PySCF), and Psi4's DLPNO-CCSD(T) less its local MP2 in triple zeta, with its normal cut-offs, but for a tight one on pairs and looser ones on triples. The bases are jun-cc-pV(n+d)Z for H, B to F and Al to Cl, cc-pwCVnZ for the d block, and aug-cc-pwCVnZ less its highest diffuse shell for the heavier p block, with core potentials from Cu on. The d block's outer cores and the heavier p block's d shells are correlated, and other cores are frozen. On 14 small reactions of ours, the local approximation was 0.014 eV (0.6% of their mean size) from canonical CCSD(T) on average, and at most 0.04 eV (3%), and bound every complex a little too weakly.", "charges_and_bond_orders": "Charges, Wiberg's bond orders (both in intrinsic atomic orbitals) and frontier levels are ωB97M-V's in SMD. Atoms are numbered by their lines in that point's own structure, and angles are in degrees.", "free_energies": "A free energy adds to each method's energy the zero-point and thermal terms of a rigid rotor and harmonic oscillator, with Grimme's free-rotor entropy for soft modes, at 1 mol/L. Each state is the lowest arrangement that was found for it, with no symmetry number or entropy of conformers, so values are for one bond. Changes of conformer and of hydrogen bonds, the moves of protons away from an intermediate's centre or within the reactants' and products' complexes, and a metal's uptake of water are all taken to be fast.", "barriers_and_rates": "The barrier is the largest rise in free energy along the path, from the separate reactants, their complex, or any intermediate that is reached before that rise's top. B3LYP-D4, with estimated thermal terms, judges which minima off the path are so reached. But where such a minimum seemed deep enough to raise the barrier, and its way in lay within about 30 kJ/mol of that top, ωB97M-V at 25 °C settles it for all methods. Every method's barrier is along the path that is lowest by ωB97M-V, which needn't be its own lowest. Rates are Eyring's, with no tunnelling or recrossing. The continuum is that of pure water at 25 °C at every temperature, which is a rough stand-in for a hot or concentrated bath, and its own entropy is counted in the energy. Bringing molecules together costs a gas's entropy here, so a barrier from the separate reactants probably grows too fast with temperature, by roughly 15 kJ/mol in 100 K, and these rates give no reliable activation energy."}, "known_errors": "These calculations missed their check against measurements, in every method. On 31 measured rates of molecules in water, ωB97M-V's barriers are 13 kJ/mol (17%) off on average, which is over a hundredfold in rate. It orders 49 of 53 clearly different pairs of molecules' rates rightly, but its differences are about as far off as the measured ones are large. Against 19 etch rates of Si, Ge and their compounds, each taken as one site's barrier, it's 27 kJ/mol (30%) off, and orders only 16 of 21 clear pairs rightly, so it doesn't predict selectivities. Its 22 activation energies are 30 kJ/mol (51%) too low on average. No molecule tested an oxidation, fluoride's attack on Si, or any bond of Si or Ge but Si–O, and nothing tested HfO₂, ZrO₂, a low-k film or any III–V compound but AlN. For bonds of Ge, ωB97M-V rightly makes SiGe slower than Si in TMAH, but with a barrier 40 kJ/mol (46%) too high. That of Ge in H₂O₂ is 57 (83%) too high, which wrongly makes it slower than Si there, though it really etches far faster. In our own tests, three new searches in place of the one, with an earlier and less thorough way of following them up, moved 102 barriers by 4 kJ/mol (6%) on average, 13 of them by over 10, and by at most 26. Converging and vibrating the structures again in a triple-zeta basis on every atom moved 21 smaller cases' barriers by 1.2 kJ/mol (1.4%) on average, and by at most 4. The forces leave out the grid's response. Adding it, on a finer grid, moved 34 structures' free energies by 0.3 kJ/mol on average (0.4% of a typical barrier), and by at most 3.", "separate_reactants": {"about": "The zero of every level is the cluster alone at 1 mol/L, and the etchant together with its waters at 1 mol/L, each in the continuum.", "cluster": {"centre": "Si3", "centre's_charge": 0.62, "centre's_neighbours": [{"atoms": "Si3–Ge6", "group": "GeH₃, which leaves", "length_ang": 2.398, "bond_order": 0.95, "charge": 0.2}, {"atoms": "Si3–O2", "group": "O(Si)", "length_ang": 1.664, "bond_order": 0.72, "charge": -1.0, "hydrogen_bonds_accepted": 0, "angle_from_the_leaving_atom": 110}, {"atoms": "Si3–Ge4", "group": "GeH₃", "length_ang": 2.397, "bond_order": 0.95, "charge": 0.2, "angle_from_the_leaving_atom": 109}, {"atoms": "Si3–Ge5", "group": "GeH₃", "length_ang": 2.392, "bond_order": 0.96, "charge": 0.22, "angle_from_the_leaving_atom": 110}], "highest_filled_eV": -9.113, "lowest_empty_eV": 0.931}, "etchant_with_its_waters": {"molecules": "HF + 3 H₂O", "highest_filled_eV": -11.694}}, "mechanism": "associative: the centre takes a new group, and the bond breaks afterwards", "lowest_path_found": [{"point": "the reactants' complex", "molecules": "Ge₃Si₂H₁₂O + HF + 3 H₂O", "free_energy_at_25_C_kJ_per_mol": {"ωB97M-V": 28.6, "PBE0-D3(BJ)": 25.5, "r²SCAN-D4": 27.3, "LC-ωPBE-D3(BJ)": 27.2, "ωB97M-V in C-PCM": 37.3}, "energy_without_thermal_terms_by_ωB97M-V_kJ_per_mol": -25.7, "centre": "Si3", "centre's_charge": 0.58, "centre's_neighbours": [{"atoms": "Si3–Ge6", "group": "GeH₃, which leaves", "length_ang": 2.393, "bond_order": 0.96, "charge": 0.23}, {"atoms": "Si3–O2", "group": "O(Si)", "length_ang": 1.685, "bond_order": 0.7, "charge": -0.98, "hydrogen_bonds_accepted": 1, "angle_from_the_leaving_atom": 108}, {"atoms": "Si3–Ge4", "group": "GeH₃", "length_ang": 2.396, "bond_order": 0.95, "charge": 0.21, "angle_from_the_leaving_atom": 111}, {"atoms": "Si3–Ge5", "group": "GeH₃", "length_ang": 2.4, "bond_order": 0.95, "charge": 0.21, "angle_from_the_leaving_atom": 110}], "imaginary_modes_counted_as_real_per_cm": ["43i"]}, {"point": "saddle 1", "what": "Between the two ends of its descents, Si3–F7 forms, H23 moves from F7 to O10 and H29 moves from O10 to O9.", "unstable_mode_per_cm": "509i", "that_mode_mostly_changes": ["O10–H29", "O9–H29"], "free_energy_at_25_C_kJ_per_mol": {"ωB97M-V": 62.9, "PBE0-D3(BJ)": 70.3, "r²SCAN-D4": 61.6, "LC-ωPBE-D3(BJ)": 65.0, "ωB97M-V in C-PCM": 76.9}, "energy_without_thermal_terms_by_ωB97M-V_kJ_per_mol": 2.0, "centre": "Si3", "centre's_charge": 0.66, "centre's_neighbours": [{"atoms": "Si3–Ge6", "group": "GeH₃, which leaves", "length_ang": 2.401, "bond_order": 0.94, "charge": 0.21}, {"atoms": "Si3–O2", "group": "O(Si)", "length_ang": 1.792, "bond_order": 0.51, "charge": -1.02, "hydrogen_bonds_accepted": 1, "angle_from_the_leaving_atom": 90}, {"atoms": "Si3–Ge4", "group": "GeH₃", "length_ang": 2.396, "bond_order": 0.95, "charge": 0.2, "angle_from_the_leaving_atom": 112}, {"atoms": "Si3–Ge5", "group": "GeH₃", "length_ang": 2.402, "bond_order": 0.94, "charge": 0.2, "angle_from_the_leaving_atom": 133}, {"atoms": "Si3–F7", "group": "F", "length_ang": 1.993, "bond_order": 0.28, "charge": -0.66, "hydrogen_bonds_accepted": 1, "angle_from_the_leaving_atom": 86}], "other_changing_bonds": [{"atoms": "F7–H23", "length_ang": 1.539, "bond_order": 0.15}, {"atoms": "O9–H29", "length_ang": 1.187, "bond_order": 0.44}, {"atoms": "O10–H29", "length_ang": 1.236, "bond_order": 0.4}]}, {"point": "intermediate 1", "what": "an adduct", "molecules": "Ge₃Si₂H₁₂OF⁻ + H₃O⁺ + 2 H₂O", "free_energy_at_25_C_kJ_per_mol": {"ωB97M-V": 61.2, "PBE0-D3(BJ)": 67.0, "r²SCAN-D4": 64.1, "LC-ωPBE-D3(BJ)": 64.3, "ωB97M-V in C-PCM": 79.8}, "energy_without_thermal_terms_by_ωB97M-V_kJ_per_mol": -4.5, "centre": "Si3", "centre's_charge": 0.71, "centre's_neighbours": [{"atoms": "Si3–Ge6", "group": "GeH₃, which leaves", "length_ang": 2.397, "bond_order": 0.94, "charge": 0.2}, {"atoms": "Si3–O2", "group": "O(Si)", "length_ang": 1.897, "bond_order": 0.42, "charge": -1.0, "hydrogen_bonds_accepted": 1, "angle_from_the_leaving_atom": 91}, {"atoms": "Si3–Ge4", "group": "GeH₃", "length_ang": 2.403, "bond_order": 0.94, "charge": 0.19, "angle_from_the_leaving_atom": 116}, {"atoms": "Si3–Ge5", "group": "GeH₃", "length_ang": 2.401, "bond_order": 0.93, "charge": 0.2, "angle_from_the_leaving_atom": 124}, {"atoms": "Si3–F7", "group": "F", "length_ang": 1.815, "bond_order": 0.38, "charge": -0.68, "hydrogen_bonds_accepted": 0, "angle_from_the_leaving_atom": 87}]}, {"point": "saddle 2", "what": "Between the two ends of its descents, Si3–Ge6 breaks and H28 moves from O10 to Ge6.", "unstable_mode_per_cm": "156i", "that_mode_mostly_changes": ["Ge6–H28", "Si3–Ge6"], "free_energy_at_25_C_kJ_per_mol": {"ωB97M-V": 75.6, "PBE0-D3(BJ)": 86.3, "r²SCAN-D4": 80.7, "LC-ωPBE-D3(BJ)": 95.7, "ωB97M-V in C-PCM": 92.0}, "energy_without_thermal_terms_by_ωB97M-V_kJ_per_mol": 20.4, "centre": "Si3", "centre's_charge": 1.11, "centre's_neighbours": [{"atoms": "Si3–Ge6", "group": "GeH₃, which leaves", "length_ang": 3.412, "bond_order": 0.15, "charge": -0.37}, {"atoms": "Si3–O2", "group": "O(Si)", "length_ang": 1.661, "bond_order": 0.72, "charge": -0.99, "hydrogen_bonds_accepted": 1, "angle_from_the_leaving_atom": 83}, {"atoms": "Si3–Ge4", "group": "GeH₃", "length_ang": 2.397, "bond_order": 0.93, "charge": 0.18, "angle_from_the_leaving_atom": 76}, {"atoms": "Si3–Ge5", "group": "GeH₃", "length_ang": 2.391, "bond_order": 0.94, "charge": 0.19, "angle_from_the_leaving_atom": 77}, {"atoms": "Si3–F7", "group": "F", "length_ang": 1.662, "bond_order": 0.56, "charge": -0.61, "hydrogen_bonds_accepted": 0, "angle_from_the_leaving_atom": 178}], "other_changing_bonds": [{"atoms": "Ge6–H28", "length_ang": 2.484, "bond_order": 0.06}], "other_imaginary_modes_counted_as_real_per_cm": ["15i"]}, {"point": "the products' complex", "molecules": "Ge₂Si₂H₉OF + GeH₄ + 3 H₂O", "free_energy_at_25_C_kJ_per_mol": {"ωB97M-V": -56.7, "PBE0-D3(BJ)": -31.8, "r²SCAN-D4": -41.6, "LC-ωPBE-D3(BJ)": -47.2, "ωB97M-V in C-PCM": -44.3}, "energy_without_thermal_terms_by_ωB97M-V_kJ_per_mol": -102.6, "centre": "Si3", "centre's_charge": 1.14, "centre's_neighbours": [{"atoms": "Si3–Ge6", "group": "GeH₄, which leaves", "length_ang": 4.187, "bond_order": 0, "charge": 0.38}, {"atoms": "Si3–O2", "group": "O(Si)", "length_ang": 1.651, "bond_order": 0.74, "charge": -0.99, "hydrogen_bonds_accepted": 1}, {"atoms": "Si3–Ge4", "group": "GeH₃", "length_ang": 2.396, "bond_order": 0.94, "charge": 0.2}, {"atoms": "Si3–Ge5", "group": "GeH₃", "length_ang": 2.398, "bond_order": 0.93, "charge": 0.19}, {"atoms": "Si3–F7", "group": "F", "length_ang": 1.647, "bond_order": 0.6, "charge": -0.58, "hydrogen_bonds_accepted": 1}]}], "barrier": {"at_25_C_kJ_per_mol": {"ωB97M-V": 75.6, "PBE0-D3(BJ)": 86.3, "r²SCAN-D4": 80.7, "LC-ωPBE-D3(BJ)": 95.7, "ωB97M-V in C-PCM": 92.0}, "range_over_the_methods_kJ_per_mol": 20.1, "that_range_as_percent_of_ωB97M-V's_barrier": 27, "by_ωB97M-V_it_runs": "from the separate reactants to saddle 2", "its_parts_by_ωB97M-V_kJ_per_mol": {"energy_in_a_vacuum": 87.2, "the_continuum": -66.8, "zero_point_energy": 3.9, "thermal_enthalpy": 1.3, "minus_T_times_entropy": 50.1}, "the_same_rise_by_the_structures'_B3LYP-D4_kJ_per_mol": 100.8}, "rates": [{"celsius": 25, "barrier_by_ωB97M-V_kJ_per_mol": 75.6, "log10_of_the_rate_per_second_with_1_mol_per_L_of_etchant": {"ωB97M-V": -0.5, "PBE0-D3(BJ)": -2.3, "r²SCAN-D4": -1.3, "LC-ωPBE-D3(BJ)": -4.0, "ωB97M-V in C-PCM": -3.3}, "log10_of_the_dilute_rate_constant_from_the_separate_reactants_by_ωB97M-V_L_per_mol_s": -0.5}, {"celsius": 80, "barrier_by_ωB97M-V_kJ_per_mol": 85.2, "log10_of_the_rate_per_second_with_1_mol_per_L_of_etchant": {"ωB97M-V": 0.3, "PBE0-D3(BJ)": -1.3, "r²SCAN-D4": -0.5, "LC-ωPBE-D3(BJ)": -2.7, "ωB97M-V in C-PCM": -2.2}}], "another_path": {"mechanism": "associative: the centre takes a new group, and the bond breaks afterwards", "points": ["the reactants' complex", "saddle 1", "intermediate 1", {"point": "saddle 3", "what": "Between the two ends of its descents, Si3–Ge6 breaks.", "unstable_mode_per_cm": "49i", "that_mode_mostly_changes": ["Si3–Ge6"], "free_energy_at_25_C_kJ_per_mol": {"ωB97M-V": 77.9, "PBE0-D3(BJ)": 88.6, "r²SCAN-D4": 83.3, "LC-ωPBE-D3(BJ)": 97.6, "ωB97M-V in C-PCM": 97.7}, "energy_without_thermal_terms_by_ωB97M-V_kJ_per_mol": 20.0, "centre": "Si3", "centre's_charge": 1.1, "centre's_neighbours": [{"atoms": "Si3–Ge6", "group": "GeH₃, which leaves", "length_ang": 3.427, "bond_order": 0.14, "charge": -0.38}, {"atoms": "Si3–O2", "group": "O(Si)", "length_ang": 1.668, "bond_order": 0.71, "charge": -0.98, "hydrogen_bonds_accepted": 1, "angle_from_the_leaving_atom": 83}, {"atoms": "Si3–Ge4", "group": "GeH₃", "length_ang": 2.399, "bond_order": 0.93, "charge": 0.19, "angle_from_the_leaving_atom": 76}, {"atoms": "Si3–Ge5", "group": "GeH₃", "length_ang": 2.392, "bond_order": 0.94, "charge": 0.18, "angle_from_the_leaving_atom": 77}, {"atoms": "Si3–F7", "group": "F", "length_ang": 1.659, "bond_order": 0.56, "charge": -0.61, "hydrogen_bonds_accepted": 0, "angle_from_the_leaving_atom": 177}], "other_imaginary_modes_counted_as_real_per_cm": ["20i"]}, {"point": "intermediate 2", "what": "an intermediate with the bond broken and a new group on the centre", "molecules": "Ge₂Si₂H₉OF + GeH₃⁻ + H₃O⁺ + 2 H₂O", "free_energy_at_25_C_kJ_per_mol": {"ωB97M-V": 61.6, "PBE0-D3(BJ)": 72.0, "r²SCAN-D4": 64.5, "LC-ωPBE-D3(BJ)": 80.2, "ωB97M-V in C-PCM": 74.3}, "energy_without_thermal_terms_by_ωB97M-V_kJ_per_mol": 10.6, "centre": "Si3", "centre's_charge": 1.15, "centre's_neighbours": [{"atoms": "Si3–Ge6", "group": "GeH₃, which leaves", "length_ang": 4.06, "bond_order": 0, "charge": -0.29}, {"atoms": "Si3–O2", "group": "O(Si)", "length_ang": 1.655, "bond_order": 0.73, "charge": -0.99, "hydrogen_bonds_accepted": 1, "angle_from_the_leaving_atom": 68}, {"atoms": "Si3–Ge4", "group": "GeH₃", "length_ang": 2.403, "bond_order": 0.93, "charge": 0.18, "angle_from_the_leaving_atom": 85}, {"atoms": "Si3–Ge5", "group": "GeH₃", "length_ang": 2.396, "bond_order": 0.94, "charge": 0.19, "angle_from_the_leaving_atom": 73}, {"atoms": "Si3–F7", "group": "F", "length_ang": 1.644, "bond_order": 0.6, "charge": -0.59, "hydrogen_bonds_accepted": 0, "angle_from_the_leaving_atom": 168}]}, {"point": "saddle 4", "what": "Between the two ends of its descents, H24 moves from O8 to Ge6.", "unstable_mode_per_cm": "490i", "that_mode_mostly_changes": ["Ge6–H24", "O8–H24"], "free_energy_at_25_C_kJ_per_mol": {"ωB97M-V": 58.6, "PBE0-D3(BJ)": 68.0, "r²SCAN-D4": 59.0, "LC-ωPBE-D3(BJ)": 75.0, "ωB97M-V in C-PCM": 68.8}, "energy_without_thermal_terms_by_ωB97M-V_kJ_per_mol": 12.6, "note": "By ωB97M-V, with the thermal terms, it lies under a neighbouring minimum, and so is no barrier from that side.", "centre": "Si3", "centre's_charge": 1.15, "centre's_neighbours": [{"atoms": "Si3–Ge6", "group": "GeH₃, which leaves", "length_ang": 4.083, "bond_order": 0, "charge": -0.21}, {"atoms": "Si3–O2", "group": "O(Si)", "length_ang": 1.654, "bond_order": 0.73, "charge": -0.99, "hydrogen_bonds_accepted": 1, "angle_from_the_leaving_atom": 68}, {"atoms": "Si3–Ge4", "group": "GeH₃", "length_ang": 2.404, "bond_order": 0.93, "charge": 0.18, "angle_from_the_leaving_atom": 85}, {"atoms": "Si3–Ge5", "group": "GeH₃", "length_ang": 2.396, "bond_order": 0.94, "charge": 0.19, "angle_from_the_leaving_atom": 73}, {"atoms": "Si3–F7", "group": "F", "length_ang": 1.643, "bond_order": 0.6, "charge": -0.59, "hydrogen_bonds_accepted": 0, "angle_from_the_leaving_atom": 168}], "other_changing_bonds": [{"atoms": "Ge6–H24", "length_ang": 1.97, "bond_order": 0.42}, {"atoms": "O8–H24", "length_ang": 1.146, "bond_order": 0.49}]}, "the products' complex"], "barrier_at_25_C_kJ_per_mol": {"ωB97M-V": 77.9, "PBE0-D3(BJ)": 88.6, "r²SCAN-D4": 83.3, "LC-ωPBE-D3(BJ)": 97.6, "ωB97M-V in C-PCM": 97.7}}, "net_reaction": {"about": "That bond's reaction with the neutral reagent, between separate molecules in the continuum with no explicit water, each at 1 mol/L but for water, which is pure. Against eight measured equilibria, ωB97M-V's net reactions are 28 kJ/mol (109%) too favourable for the four in which HF replaces a borate's OH, and 6 (47%) off on average for the rest. Against the NBS tables (Wagman et al., J. Phys. Chem. Ref. Data 11, Suppl. 2, 1982), ωB97M-V in SMD hydrates a lone HF 14 kJ/mol (43%) too weakly, and a water 4 kJ/mol (16%) too strongly, which by itself makes the side with HF too high.", "smiles": "F + [SiH3]O[Si]([GeH3])([GeH3])[GeH3] >> F[Si]([GeH3])([GeH3])O[SiH3] + [GeH4]", "free_energy_at_25_C_kJ_per_mol": {"ωB97M-V": -119.1, "PBE0-D3(BJ)": -98.7, "r²SCAN-D4": -115.8, "LC-ωPBE-D3(BJ)": -107.1, "CCSD(T)": -112.6, "ωB97M-V in C-PCM": -119.3}, "energy_without_thermal_terms_by_ωB97M-V_kJ_per_mol": -108.9}, "starts_in_the_search": 9359, "series": ["Si–GeH₃, with GeH₃ or OSiH₃ on the centre, in which what changes is the number of OSiH₃ groups on the centre", "Si(OSiH₃)(GeH₃)₂–GeH₃ with each etchant"], "structures_ang": {"the separate cluster": ["Si 1.829 0.213 2.210", "O 1.259 -0.197 0.722", "Si -0.044 -0.115 -0.310", "Ge -0.592 2.180 -0.731", "Ge 0.579 -1.211 -2.343", "Ge -1.929 -1.213 0.685", "H 1.055 -0.493 3.261", "H 1.708 1.677 2.415", "H 3.252 -0.189 2.279", "H -1.768 2.268 -1.726", "H 0.607 2.945 -1.332", "H -1.011 2.899 0.570", "H 0.948 -2.688 -2.084", "H 1.795 -0.519 -2.996", "H -0.594 -1.173 -3.344", "H -3.136 -1.164 -0.276", "H -1.616 -2.694 0.992", "H -2.340 -0.528 2.007"], "the reactants' complex": ["Si -2.429 -1.957 0.972", "O -1.317 -0.918 0.303", "Si -0.463 -0.809 -1.146", "Ge 1.490 -2.187 -0.996", "Ge -1.837 -1.571 -2.960", "Ge 0.122 1.486 -1.496", "F -0.441 3.125 2.008", "O -0.278 0.753 2.311", "O 2.387 0.596 2.045", "O 2.318 3.339 1.710", "H -3.575 -2.109 0.046", "H -2.865 -1.357 2.251", "H -1.801 -3.279 1.209", "H 2.412 -1.740 0.159", "H 2.291 -2.098 -2.312", "H 1.110 -3.663 -0.757", "H -1.027 -1.475 -4.268", "H -3.110 -0.711 -3.106", "H -2.266 -3.040 -2.758", "H 1.319 1.922 -0.632", "H 0.503 1.673 -2.979", "H -1.080 2.400 -1.180", "H -0.414 2.094 2.118", "H 0.703 0.587 2.227", "H -0.693 0.230 1.592", "H 2.486 1.561 1.858", "H 2.590 0.148 1.209", "H 2.523 3.599 0.798", "H 1.342 3.401 1.771"], "saddle 1": ["Si 1.370 1.217 2.724", "O 0.849 0.280 1.487", "Si -0.659 0.005 0.558", "Ge -2.328 0.295 2.252", "Ge -0.376 1.951 -0.820", "Ge -0.081 -2.308 0.274", "F -2.173 -0.371 -0.682", "O 2.539 0.038 -0.747", "O 1.254 -1.053 -2.772", "O -1.157 -0.928 -2.953", "H 0.527 2.432 2.874", "H 1.341 0.470 4.009", "H 2.771 1.635 2.454", "H -1.734 0.538 3.663", "H -3.263 1.491 1.950", "H -3.234 -0.955 2.360", "H 0.698 2.907 -0.236", "H 0.040 1.670 -2.282", "H -1.696 2.760 -0.902", "H -0.785 -3.047 -0.887", "H -0.483 -3.055 1.574", "H 1.439 -2.545 0.112", "H -1.606 -0.716 -2.071", "H 2.052 0.117 0.106", "H 2.806 0.944 -0.968", "H 1.504 -1.992 -2.740", "H 1.684 -0.611 -1.968", "H -1.372 -0.194 -3.552", "H 0.071 -0.973 -2.820"], "intermediate 1": ["Si -2.374 -0.071 1.043", "O -1.062 -0.338 0.086", "Si -0.240 0.692 -1.279", "Ge -2.256 1.690 -2.124", "Ge 1.068 1.875 0.349", "Ge 0.480 -1.298 -2.405", "F 0.639 1.631 -2.559", "O 0.935 -0.619 3.560", "O 2.988 -1.554 0.226", "O 0.645 -1.797 1.282", "H -3.590 -0.730 0.502", "H -2.645 1.384 1.182", "H -2.096 -0.637 2.388", "H -2.323 1.499 -3.659", "H -3.583 1.132 -1.553", "H -2.280 3.219 -1.879", "H 2.539 1.379 0.397", "H 0.529 1.757 1.798", "H 1.160 3.390 0.033", "H -0.192 -1.385 -3.799", "H 0.160 -2.627 -1.678", "H 2.006 -1.298 -2.682", "H 3.135 -0.598 0.127", "H 0.848 0.330 3.365", "H 0.213 -0.814 4.179", "H 1.552 -1.721 0.819", "H 3.040 -1.905 -0.679", "H -0.047 -1.223 0.757", "H 0.750 -1.363 2.201"], "saddle 2": ["Si 0.679 1.083 -2.524", "O 0.511 -0.410 -1.807", "Si -0.707 -1.371 -1.213", "Ge -2.916 -0.851 -1.984", "Ge -0.489 -2.046 1.071", "Ge -1.551 1.468 0.481", "F -0.360 -2.780 -2.021", "O 1.902 0.437 3.712", "O 2.829 -0.658 -0.178", "O 1.815 1.159 1.276", "H 1.678 0.920 -3.606", "H -0.612 1.529 -3.089", "H 1.180 2.062 -1.536", "H -3.029 0.534 -2.645", "H -3.890 -0.905 -0.792", "H -3.371 -1.910 -3.019", "H -0.189 -3.567 1.136", "H 0.630 -1.322 1.834", "H -1.823 -1.808 1.802", "H -2.860 1.183 1.338", "H -2.168 2.637 -0.407", "H -0.884 2.447 1.562", "H 3.638 -0.386 -0.640", "H 1.290 -0.308 3.838", "H 1.583 1.131 4.312", "H 2.148 -0.759 -0.875", "H 1.837 0.870 2.271", "H 0.863 1.201 1.007", "H 2.265 0.421 0.698"], "the products' complex": ["Si -1.511 -1.371 -1.278", "O -0.348 -0.537 -0.417", "Si 1.251 -0.658 -0.023", "Ge 2.083 1.411 0.855", "Ge 1.669 -2.632 1.272", "Ge -1.871 -0.692 2.766", "F 2.015 -0.883 -1.465", "O -1.353 2.168 -0.030", "O 0.623 0.594 -3.701", "O -0.052 2.918 -2.343", "H -2.470 -0.370 -1.791", "H -0.868 -2.104 -2.390", "H -2.192 -2.322 -0.374", "H 1.268 1.852 2.081", "H 2.041 2.513 -0.219", "H 3.546 1.182 1.282", "H 1.484 -2.329 2.769", "H 3.114 -3.111 1.033", "H 0.689 -3.747 0.856", "H -2.840 -0.103 1.726", "H -0.587 0.149 2.809", "H -1.524 -2.138 2.377", "H -0.541 2.686 -1.516", "H -2.320 2.175 -0.096", "H -1.110 1.223 -0.014", "H 0.769 3.326 -2.031", "H 1.180 0.074 -3.102", "H 0.395 1.405 -3.189", "H -2.540 -0.680 4.153"], "saddle 3": ["Si 0.761 1.402 -2.199", "O 0.700 -0.013 -1.310", "Si -0.475 -1.125 -0.903", "Ge -2.489 -1.028 -2.204", "Ge -0.677 -1.597 1.433", "Ge -2.106 1.628 0.323", "F 0.238 -2.507 -1.482", "O 1.111 1.803 1.731", "O 3.059 -2.019 1.923", "O 2.629 0.121 0.610", "H -0.467 1.530 -3.011", "H 0.916 2.553 -1.286", "H 1.950 1.297 -3.076", "H -3.618 -1.665 -1.372", "H -2.299 -1.874 -3.485", "H -2.923 0.388 -2.618", "H -0.064 -2.993 1.733", "H 0.027 -0.586 2.348", "H -2.172 -1.653 1.802", "H -2.269 2.609 1.578", "H -3.582 1.033 0.412", "H -2.446 2.731 -0.779", "H 2.241 -2.491 2.157", "H 1.338 2.703 1.445", "H 0.230 1.623 1.327", "H 3.500 -1.841 2.771", "H 2.770 -0.738 1.167", "H 2.053 0.810 1.142", "H 2.066 -0.102 -0.176"], "intermediate 2": ["Si 0.823 0.027 -2.877", "O 0.689 -0.780 -1.422", "Si -0.321 -1.856 -0.673", "Ge -2.403 -2.100 -1.849", "Ge -0.417 -1.499 1.694", "Ge -1.492 1.990 -0.101", "F 0.456 -3.295 -0.833", "O 1.361 2.148 1.282", "O 0.892 1.520 3.766", "O 2.767 0.227 0.262", "H 2.200 0.564 -2.931", "H 0.592 -0.928 -3.985", "H -0.164 1.125 -2.937", "H -2.524 -3.540 -2.392", "H -2.469 -1.119 -3.036", "H -3.584 -1.828 -0.902", "H -1.384 -0.366 2.070", "H -0.919 -2.811 2.335", "H 0.981 -1.183 2.259", "H -1.919 0.582 -0.702", "H -2.013 2.873 -1.318", "H -2.775 2.175 0.823", "H 0.840 0.551 3.828", "H 0.410 2.120 0.787", "H 1.195 1.905 2.255", "H 1.610 1.772 4.370", "H 2.139 -0.219 -0.343", "H 1.936 1.408 0.874", "H 3.492 0.537 -0.303"], "saddle 4": ["Si 0.829 0.014 -2.885", "O 0.691 -0.790 -1.429", "Si -0.310 -1.874 -0.680", "Ge -2.405 -2.103 -1.835", "Ge -0.389 -1.522 1.689", "Ge -1.474 1.993 -0.078", "F 0.464 -3.312 -0.859", "O 1.331 2.169 1.265", "O 0.846 1.528 3.781", "O 2.779 0.228 0.249", "H 2.223 0.499 -2.966", "H 0.538 -0.928 -3.991", "H -0.116 1.149 -2.921", "H -2.542 -3.540 -2.382", "H -2.479 -1.116 -3.015", "H -3.573 -1.826 -0.872", "H -1.363 -0.395 2.065", "H -0.879 -2.836 2.334", "H 1.008 -1.193 2.247", "H -1.913 0.604 -0.698", "H -1.931 2.923 -1.277", "H -2.732 2.208 0.862", "H 0.788 0.560 3.834", "H 0.312 2.112 0.743", "H 1.170 1.927 2.231", "H 1.561 1.769 4.391", "H 2.151 -0.222 -0.351", "H 1.911 1.439 0.871", "H 3.500 0.537 -0.322"]}, "run_times": ["search by a learned potential (OrbMol-v2) plus a model of solvation (29 atoms): 1,118 s on 32 vCPUs (Intel Xeon).", "convergence of saddles, with the descents to their ends, by B3LYP-D4 in C-PCM water, in PySCF, 5 runs (29 atoms): 545 to 1,369 s each on 16 vCPUs (AMD EPYC).", "relaxation of the lowest candidates by B3LYP-D4 in C-PCM water, in PySCF, 4 runs (29 atoms): 539 to 908 s each on 16 vCPUs (AMD EPYC, Intel Xeon).", "vibrations by B3LYP-D4 in C-PCM water, in PySCF, 8 runs (29 atoms): 856 to 1,242 s each on 32 vCPUs (AMD EPYC, Intel Xeon).", "def2-TZVPD single points in PySCF, in four functionals in SMD water, and in ωB97M-V also in C-PCM and a vacuum, 9 runs (29 atoms): 687 to 901 s each on 8 vCPUs (AMD EPYC, Intel Xeon).", "search by a learned potential (OrbMol-v2) plus a model of solvation, 3 runs (11 to 18 atoms): 123 to 238 s each on 16 vCPUs (AMD EPYC, Intel Xeon).", "relaxation of the lowest candidates by B3LYP-D4 in C-PCM water, in PySCF, 2 runs (15 to 18 atoms): 198 to 275 s each on 8 vCPUs (AMD EPYC).", "vibrations by B3LYP-D4 in C-PCM water, in PySCF, 2 runs (15 to 18 atoms): 197 to 341 s each on 16 vCPUs (AMD EPYC).", "relaxation of the lowest candidates by B3LYP-D4 in C-PCM water, in PySCF, 3 runs (2 to 11 atoms): 12 to 117 s each on 4 vCPUs (AMD EPYC).", "vibrations by B3LYP-D4 in C-PCM water, in PySCF, 3 runs (2 to 11 atoms): 7 to 113 s each on 4 vCPUs (AMD EPYC).", "search by a learned potential (OrbMol-v2) plus a model of solvation, 2 runs (2 to 5 atoms): 11 to 15 s each on 4 vCPUs (AMD EPYC).", "def2-TZVPD single points in PySCF, in four functionals in SMD water, and in ωB97M-V also in C-PCM and a vacuum, 5 runs (2 to 18 atoms): 11 to 276 s each on 4 vCPUs (AMD EPYC)."]}